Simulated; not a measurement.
{"formula": "LiCaUF8", "space_group": "I-4", "property": "relaxed structure and formation energy", "method": {"name": "r²SCAN+U (U = 1 eV on uranium)", "program": "dft", "known_error": "On oxides and halides of Ce and uranium in our tests, it missed measured formation enthalpies by 0.04 eV per atom on average."}, "notes": ["A learned potential took the relaxation's first steps, and DFT finished it. No distortion of lower symmetry was looked for, except any that an order of spins or orbitals brings, so the crystal may be unstable against one.", "The values with spin–orbit coupling rest on a further run, with no atom moved and the spins started along c. All the others leave it out.", "The hull is built from a list of measured and predicted phases of these elements, in the same method. Most of those were relaxed by a learned potential and then loosely by DFT, which in a few left the potential's cell as it was.", "The energies of the metals with a U, and of O₂, F₂ and Cl₂, each have a shift that is fitted to measured formation enthalpies.", "In our tests on fluorides of Cr and Co, the method favoured the metal's higher valence by about 0.2 eV per metal atom, which bears on the energy above the hull.", "A label such as F1 counts that element's sites, in the structure's order.", "The formation energy is relative to bcc Li, fcc Ca, uranium's fitted energy and F₂'s fitted energy.", "Our list of phases has no other structure of this formula, so none was compared.", "The moments on uranium are the spins alone, without the orbital moment, which opposes the spin and is usually as large or larger. The real moments on uranium, and their order, may be quite different, or they may vanish.", "Uranium has no stable isotope, so this crystal is radioactive.", "The formation energy isn't corrected for spin–orbit coupling.", "In our tests on UO₂, CeO₂ and CeF₃, the gap in r²SCAN+U was about 1 to 3 eV too narrow (against the measured gaps in Chen and Kaltsoyannis, J. Phys. Chem. C 126, 11426, 2022; Lukens et al., Chemical Science, 2023; and Itoh et al., Journal of Luminescence, 2009).", "With spin–orbit coupling a gap in r²SCAN+U is usually too narrow, so it needn't be nearer the real one than the gap without.", "r²SCAN+U can choose the wrong magnetic order, or give one to a crystal that really has none."], "caution": "Some of these results are doubtful; see the notes after them.", "structure": {"cell": {"a": 5.246, "c": 10.842}, "sites": [["Li", "2a", 0, 0, 0], ["Ca", "2c", 0, 0.5, 0.25], ["U", "2b", 0, 0, 0.5], ["F", "8g", 0.1654, 0.2027, 0.6556], ["F", "8g", 0.1743, 0.722, 0.0738]], "relaxed_in": "r²SCAN+U (U = 1 eV on uranium)", "before_relaxation": {"source": "a calculated one from the Materials Project", "space_group": "I-4", "cell": {"a": 5.304, "c": 11.004}, "sites": [["Li", "2a", 0, 0, 0], ["Ca", "2c", 0, 0.5, 0.25], ["U", "2b", 0, 0, 0.5], ["F", "8g", 0.1649, 0.2075, 0.6518], ["F", "8g", 0.1749, 0.7195, 0.0769]]}}, "values": {"formation_energy_eV_per_atom": -3.757, "energy_above_hull_meV_per_atom": 56, "band_gap_eV": 1.77, "gap_is_direct": true, "least_direct_gap_eV": 1.77, "density_g_per_cm3": 4.86, "volume_Å3_per_atom": 13.56, "magnetic_order": "ferromagnetic", "kind_of_order_is_decided_in_this_method": false, "net_moment_μB_per_formula_unit": 1.0, "band_gap_with_spin_orbit_eV": 1.57, "dimensions_of_bonding": 3, "is_polar": false, "nearest_neighbours_Å": {"Li–F": 1.9, "U–F": 2.17, "Ca–F": 2.29}, "neighbours": {"Li": "4 F at 1.90 Å [LiF₄, with angles of 100 and 130°]", "Ca": "8 F (4 at 2.29 and 4 at 2.42 Å) [CaF₈ triangular dodecahedron]", "U": "8 F (4 at 2.17 and 4 at 2.22 Å) [UF₈ triangular dodecahedron]", "F1": "1 U at 2.17 Å and 1 Ca at 2.29 Å", "F2": "1 Li at 1.90 Å, 1 U at 2.22 Å and 1 Ca at 2.42 Å"}, "shortest_distances_of_other_pairs_Å": {"Li–U": 3.71, "Li–Ca": 3.77, "Ca–U": 3.77}, "lowest_mixture_of_other_formulas": [{"formula": "LiUF6", "space_group": "R-3", "share_of_atoms": 0.727, "formation_energy_eV_per_atom": -3.646, "structure_is_from": "our own calculations"}, {"formula": "CaF2", "space_group": "Fm-3m", "share_of_atoms": 0.273, "formation_energy_eV_per_atom": -4.259, "structure_is_from": "the Materials Project"}], "energy_above_that_mixture_meV_per_atom": 56}, "notes_on_the_results": {"notes": ["The lowest orders that were compared lie within 1 meV per magnetic atom of each other, so in this method the crystal would order only below about 10 K, if at all, unless other pairs of spins couple more strongly.", "Through its 4 F, Li shares corners with 4 Ca and 4 U. Through its 8 F, Ca shares edges with 4 U, and corners with 4 Li. Through its 8 F, U shares edges with 4 Ca, and corners with 4 Li.", "The relaxed crystal is itself among the listed phases, one from the Materials Project, and the Materials Project or the COD lists a sample in its space group.", "The magnetic order is undecided, since the lowest states are too close to rank with confidence.", "Occupations of the f shells' natural orbitals, out of 1 for each spin, with U = 1 eV on uranium: U, majority 0.99, 0.14, 0.12 × 2, 0.11, 0.09 × 2 and minority 0.14, 0.10 × 2, 0.09, 0.08 × 2, 0.06. These 5f orbitals are found without spin–orbit coupling, which would mix them, so the real states are combinations of them.", "The electrons with a U may settle in several states, and this is the lowest that a search found in this cell.", "The band gap is direct, at the zone-boundary point k = (0.5, 0.5, 0). Both edges of the gap belong to the majority spin. The conduction bands are as low at the zone-boundary point k = (0.5, 0.5, 0.5), to within 0.01 eV. Here k is in the reciprocal axes of the conventional cell."]}, "run_times": {"relaxation_and_ground_state": ["r²SCAN+U single point, 12 runs: from 10 s (11 atoms, 75 k-points, light settings) to 2.0 min (11 atoms, 256 k-points, spin-polarised) on 4 vCPUs, summing to 6.4 min.", "r²SCAN+U single point, 3 runs (22 atoms, spin-polarised): from 26 s (54 k-points, light settings) to 37 s (64 k-points, light settings) on 16 vCPUs (AMD EPYC), summing to 94 s.", "r²SCAN+U search for the lowest filling of the orbitals, 2 runs (11 atoms, 16 k-points, spin-polarised, light settings): 3 to 10 s each on 4 vCPUs.", "r²SCAN+U relaxation (11 atoms, 75 k-points, spin-polarised, 6 steps): 3.7 min on 4 vCPUs (AMD EPYC 7R43).", "r²SCAN+U single point with band energies, 3 runs (11 atoms, spin-polarised): from 23 s (36 k-points, bands at 15 k-points) to 85 s (256 k-points, bands at 81 k-points) on 4 vCPUs, summing to 2.4 min.", "r²SCAN+U+SOC single point with band energies, 2 runs (11 atoms, 36 k-points): 19 s (bands at 15 k-points) and 58 s (with a search for the band edges over many further k-points) on 16 vCPUs.", "Together these used 96 vCPU-minutes."]}}